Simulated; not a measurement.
{"material": "amorphous As₄₉Te₅₁", "family": "selector and phase-change alloys", "design": {"base": "Te", "second": "As", "second_percent": 49, "third": null, "third_percent": 0, "fourth": null, "fourth_percent": 0}, "nominal_atomic_percent": {"As": 49.0, "Te": 51.0}, "method": "One cell of this glass, which learned potentials quenched from the melt and DFT then relaxed. One cell's values scatter about the glass's. The melts were cooled under a load, which was chosen to bring six trial glasses near their measured densities. So fast a quench leaves more disorder than a real glass has, and the composition may really crystallise or unmix. VASP then calculated the cells in r²SCAN+rVV10 at one k-point, without spin. A cell counts as relaxed if no force is over 0.15 eV/Å. A learned potential proposes how the ions follow a strain or a field, and directions in which it slides are pinned. That can leave one cell's modulus a fifth too high. The moduli are Voigt's averages, an upper bound. Neighbours are counted within 0.4 Å of the sum of their covalent radii but not across four-membered rings, and their means are over the atoms. The mean bond length averages each kind of bond's median. The formation energy is from the elements' crystals and molecules, whose runs had their own cutoff and k-meshes, with no correction. The electrons' responses are plain r²SCAN's. The spectrum is of independent electrons on a finer mesh, with the empty bands raised by HSE06's shift. Tauc's line is fitted where α is 100,000 to 400,000 per cm. The index is at 1550 nm, from that spectrum alone. The index leaves out the defects' absorption, below the Tauc gap or under 0.25 eV in r²SCAN. A nearly gapless cell's index can be a fifth from the others'.", "check_against_measurements": {"summary": "Against measurements on chalcogenide films and glasses, this method's mean error, and its root-mean-square error in a change, were: density 3% low and 4% (32 cases, and 1 with no value); Young's modulus 14% low and 20% (32 cases); index 7% high and 11% (18 cases); dielectric constant κ 4% high and 24% (8 cases, and 2 with no value); Tauc gap 22% low and 29% (27 cases). Over amorphous materials of all sorts, they were 1% high and 2% for 50 bond lengths, and 1% high and 13% for 53 coordination numbers. Between like materials the Tauc gap did no better than predicting no change. There were too few cases to judge dielectric constant κ. No formation energy or thermal conductivity was compared.", "properties": {"density": {"bar": "met", "least_change_taken_as_resolved": "10%"}, "Young's modulus": {"bar": "missed, with an error in a change of 20%, against a bar of 13% and 44% for predicting no change", "least_change_taken_as_resolved": "22%"}, "refractive index": {"bar": "missed, with an error in a change of 11%, against a bar of 3.5% and 22% for predicting no change", "least_change_taken_as_resolved": "13%"}, "mean bond length": {"bar": "missed, with an error in a change of 2.7% among films, against a bar of 2% and 22% for predicting no change", "least_change_taken_as_resolved": "4%"}, "mean coordination number": {"bar": "missed, with an error in a change of 13% (15% among films), against a bar of 10% and 69% for predicting no change", "least_change_taken_as_resolved": "17%"}}, "failed": {"Tauc gap, between like materials": "an error in a change of 29%, against a bar of 9% and 24% for predicting no change"}}, "atoms_in_the_cell": {"As": 50, "Te": 52}, "density_g_per_cm3": 5.397, "youngs_modulus_gpa": 19.085, "mean_coordination": 2.569, "mean_bond_length_angstrom": 2.638, "formation_energy_ev_per_atom": 0.117, "bulk_modulus_gpa": 15.078, "shear_modulus_gpa": 7.403, "failures": [], "structure_from_the_learned_potential": {"cubic_cell_side_angstrom": 14.592, "positions_angstrom": {"As": [[10.006, 6.743, 6.169], [8.802, 10.329, 3.205], [7.166, 2.048, 10.271], [4.909, 13.615, 7.764], [10.676, 1.756, 13.389], [9.554, 12.258, 13.703], [5.837, 11.717, 6.453], [8.925, 0.418, 10.851], [11.884, 2.567, 9.467], [9.167, 2.471, 6.138], [2.561, 4.471, 6.137], [2.041, 13.598, 10.661], [5.455, 7.11, 8.992], [1.991, 5.534, 12.567], [1.852, 6.398, 8.878], [4.532, 8.391, 7.047], [6.234, 13.112, 12.147], [14.243, 0.849, 12.769], [2.849, 2.583, 7.78], [5.075, 2.222, 6.794], [5.144, 9.568, 2.984], [5.222, 10.335, 8.396], [13.238, 12.725, 10.429], [11.661, 3.99, 3.925], [11.155, 2.551, 1.07], [9.505, 5.081, 3.445], [3.523, 5.242, 1.859], [7.803, 3.439, 4.338], [9.754, 9.746, 11.425], [8.037, 0.289, 6.652], [7.761, 3.149, 12.411], [11.976, 8.224, 5.612], [4.28, 0.21, 5.692], [13.581, 6.336, 6.093], [4.591, 3.717, 4.915], [2.425, 9.037, 0.835], [11.604, 4.836, 6.223], [9.913, 12.188, 11.258], [10.995, 1.673, 4.666], [14.509, 0.271, 10.265], [1.619, 14.466, 3.834], [0.728, 11.532, 11.177], [14.456, 5.998, 13.762], [7.795, 12.908, 10.254], [9.74, 4.481, 11.658], [1.834, 7.55, 11.11], [2.887, 1.736, 2.823], [9.808, 4.019, 9.193], [3.543, 6.984, 0.077], [6.425, 5.281, 5.477]], "Te": [[3.846, 3.8, 9.873], [11.895, 9.786, 12.954], [13.191, 2.448, 7.13], [0.557, 7.306, 3.269], [8.501, 6.755, 11.782], [5.1, 0.713, 11.245], [1.209, 3.506, 10.993], [0.131, 8.586, 14.216], [7.118, 8.78, 4.559], [9.613, 0.908, 2.455], [0.198, 12.123, 13.687], [4.864, 0.134, 1.614], [3.757, 10.337, 13.495], [0.295, 9.802, 4.642], [0.922, 3.122, 4.574], [1.375, 1.821, 0.571], [11.508, 9.847, 8.765], [4.249, 3.44, 14.025], [1.958, 8.661, 7.599], [2.561, 13.687, 14.397], [14.033, 0.217, 2.383], [6.252, 5.607, 2.173], [12.155, 14.171, 13.711], [9.673, 8.773, 1.212], [3.586, 11.06, 5.158], [7.412, 8.936, 8.853], [2.804, 12.433, 2.523], [5.915, 7.956, 0.722], [3.26, 6.99, 3.957], [6.567, 14.519, 4.476], [7.813, 14.182, 13.988], [9.269, 10.932, 6.994], [6.753, 11.513, 2.054], [13.742, 6.244, 8.754], [6.252, 2.515, 1.086], [13.352, 12.269, 7.844], [13.152, 8.494, 10.757], [10.556, 0.408, 8.796], [12.867, 3.121, 12.699], [6.1, 5.202, 12.51], [9.724, 13.196, 5.477], [13.325, 10.72, 2.55], [11.782, 7.434, 3.086], [2.497, 12.607, 8.221], [4.334, 8.371, 11.499], [6.558, 4.876, 8.143], [10.373, 6.626, 8.781], [0.224, 0.122, 7.208], [12.784, 12.902, 4.094], [9.642, 4.679, 0.832], [8.046, 10.078, 13.594], [0.488, 4.744, 1.442]]}}, "structure_relaxed_by_dft": {"cubic_cell_side_angstrom": 14.727, "positions_angstrom": {"As": [[10.102, 6.694, 6.433], [8.987, 10.325, 3.479], [7.469, 2.011, 10.628], [5.092, 13.878, 7.888], [10.559, 1.725, 13.497], [9.919, 12.271, 13.993], [6.064, 11.884, 6.771], [9.184, 0.263, 11.082], [12.048, 2.483, 9.557], [9.164, 2.603, 6.174], [2.593, 4.695, 5.915], [2.034, 14.11, 10.821], [5.512, 7.162, 8.845], [2.038, 5.543, 12.546], [2.103, 6.506, 8.729], [4.588, 8.819, 7.11], [6.507, 13.295, 12.623], [14.29, 1.035, 12.758], [2.642, 2.758, 7.54], [4.905, 2.236, 6.715], [5.133, 9.638, 3.297], [5.386, 10.533, 8.742], [13.351, 13.041, 10.375], [11.721, 3.99, 4.006], [11.135, 2.592, 1.023], [9.62, 5.181, 3.562], [3.834, 5.081, 1.436], [7.861, 3.446, 4.247], [9.469, 9.589, 11.886], [8.011, 0.426, 6.712], [8.081, 3.175, 12.734], [12.037, 8.186, 5.772], [4.252, 0.068, 5.762], [13.723, 6.33, 6.092], [4.526, 3.65, 4.738], [2.622, 8.943, 0.616], [11.766, 4.801, 6.339], [10.035, 11.99, 11.528], [10.963, 1.704, 4.739], [14.555, 0.515, 10.286], [1.289, 14.547, 3.829], [0.73, 11.97, 11.181], [14.598, 5.923, 13.707], [7.913, 12.92, 10.64], [9.853, 4.674, 11.835], [1.841, 7.526, 11.009], [2.482, 1.856, 2.942], [9.929, 4.016, 9.391], [3.908, 6.964, 14.5], [6.365, 5.242, 5.235]], "Te": [[3.691, 3.55, 9.8], [11.672, 9.22, 13.256], [13.16, 2.348, 7.098], [1.254, 7.622, 3.434], [8.127, 6.69, 11.77], [5.372, 0.689, 11.576], [1.204, 3.491, 11.089], [0.23, 8.449, 14.302], [7.18, 8.756, 4.676], [9.553, 1.081, 2.466], [14.72, 12.322, 13.702], [4.674, 14.605, 1.738], [3.55, 10.387, 13.275], [0.351, 9.91, 4.783], [0.801, 3.36, 4.471], [0.92, 2.224, 0.756], [11.802, 9.793, 8.75], [4.06, 3.2, 14.199], [2.013, 8.918, 7.698], [2.389, 13.958, 14.588], [13.8, 0.267, 2.51], [6.518, 5.217, 1.536], [12.316, 14.274, 13.718], [9.841, 8.741, 1.46], [3.961, 11.25, 5.258], [7.485, 8.955, 9.025], [2.338, 12.579, 2.273], [6.161, 7.917, 0.758], [3.893, 7.315, 4.203], [6.558, 14.682, 4.525], [8.309, 14.293, 14.336], [9.528, 11.358, 7.563], [7.25, 11.731, 2.193], [14.151, 6.22, 8.69], [6.236, 2.126, 0.831], [13.616, 12.566, 7.761], [13.395, 9.53, 11.045], [10.604, 0.366, 8.891], [12.696, 3.176, 12.684], [5.988, 4.999, 12.374], [9.645, 13.334, 5.673], [13.511, 10.598, 2.531], [12.008, 7.42, 3.222], [2.695, 12.925, 8.55], [4.318, 8.398, 11.459], [6.63, 5.013, 7.871], [10.633, 6.564, 9.024], [0.305, 0.163, 7.172], [12.534, 12.793, 3.801], [9.928, 4.978, 0.921], [8.093, 10.309, 14.224], [0.354, 4.94, 1.42]]}}, "run_times": ["melt and quench on a learned NEP in LAMMPS, and an anneal on PET-MAD-S 1.6, 6 runs (98 to 102 atoms): 753 to 1,210 s each on 4 vCPUs (AMD EPYC, Intel Xeon).", "r²SCAN+rVV10 relaxation in VASP, 6 runs (98 to 102 atoms): 652 to 1,236 s each on 16 vCPUs (AMD EPYC, Intel Xeon).", "a step, with no result, 4 runs: 66 to 7,119 s each on 16 vCPUs (AMD EPYC).", "r²SCAN+rVV10 elastic constants in VASP, 6 runs (98 to 102 atoms): 746 to 1,625 s each on 16 vCPUs (AMD EPYC, Intel Xeon).", "HSE06 levels in VASP, 4 runs (98 to 102 atoms): 156 to 276 s each on 16 vCPUs (AMD EPYC).", "r²SCAN optical spectrum in VASP, 4 runs (98 to 102 atoms): 393 to 865 s each on 16 vCPUs (AMD EPYC, Intel Xeon)."]}